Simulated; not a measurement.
{"formula": "Al4SbAs3", "space_group": "P-43m", "property": "point defect", "of": {"defect": "As on Al's site"}, "method": {"name": "r²SCAN+rVV10 supercell at one k-point, searched from several starting structures in PBEsol, corrected for its size, and set against HSE06's band edges", "program": "VASP 6.6.1, with our DFT code for the band edges and the permittivity, and pydefect 0.10.1 for the correction", "known_error": "This sort of defect wasn't checked systematically, but donors' levels deeper than 0.1 eV were 0.4 eV from measured ones on average, and anion vacancies' 0.6 eV; formation energies were 0.5 eV off for Schottky and Frenkel pairs, nearly all in halides, and a like calculation of neutral oxygen vacancies was 0.8 eV off."}, "notes": ["Charges from +2 to −2 were calculated, in a supercell of 48 atoms whose images lie 10.0 Å apart. There, at one mean-value k-point, away from Γ, VASP relaxed 17 defect structures with PBEsol, and then, with r²SCAN+rVV10, the best at each charge that the defect held. A relaxation stops, often at its first step in the second functional, once it is predicted to gain under 4 meV more in the first or 8 meV in the second, and that gain is counted. One that runs out of steps may have up to 50 meV left. The size correction (after Kumagai and Oba) uses a static permittivity of 10.7.", "Only the nearest neighbours are listed, so longer bonds may be left out.", "The remaining notes are on the crystal's structure and ground state.", "Without spin–orbit coupling, a narrow gap in r²SCAN+rVV10 of a compound of Sb, Te, Hg or Tl can be too wide as well as too narrow.", "With spin–orbit coupling a gap in r²SCAN+rVV10 is usually too narrow, so it needn't be nearer the real one than the gap without."], "caution": "Some of these results are doubtful; see the notes after them.", "structure": {"cell": {"a": 5.79}, "sites": [["Al", "4e", 0.2591, 0.2591, 0.2591], ["Sb", "1a", 0, 0, 0], ["As", "3c", 0, 0.5, 0.5]], "relaxed_in": "r²SCAN+rVV10", "starting_structure": "an ordered model of a disordered alloy, made by putting other elements into a structure from the Materials Project or the Crystallography Open Database and relaxing it with the learned potential PET-OMat"}, "values": {"host_band_gap_eV": 1.36, "stable_charges": [2, 1, 0], "transition_levels": [{"charges": "+2/+1", "above_valence_band_eV": 0.37, "below_conduction_band_eV": 0.99}, {"charges": "+1/0", "above_valence_band_eV": 0.81, "below_conduction_band_eV": 0.55}], "formation_energy_with_fermi_level_at_valence_band_top_eV": {"+2": 1.4, "+1": 1.77, "0": 2.58, "-1": 4.44}, "formation_energy_with_fermi_level_in_mid_gap_eV": 2.45, "growth_for_these_energies": {"favours_the_defect": "most", "chemical_potentials_from_elements_at_0_K_eV": {"As": -0.74, "Al": -0.47}, "in_equilibrium_with": ["the phases into which the crystal would decompose, in its place", "elemental Sb", "solid AlAs from the Materials Project"]}, "opposite_growth": {"chemical_potentials_from_elements_at_0_K_eV": {"As": -1.22, "Al": 0.0}, "in_equilibrium_with": ["the phases into which the crystal would decompose, in its place", "elemental Al", "solid AlSb from the Materials Project"], "adds_to_formation_energy_eV": 0.95}, "unpaired_electrons": {"+2": 0, "+1": 1, "0": 0}, "capture_of_a_carrier": {"charge_before": 0, "captures": "hole", "zero_phonon_line_eV": 0.81, "relaxation_energy_eV": 0.14, "mean_phonon_energy_meV": 31, "huang_rhys_factor": 4.5, "classical_barrier_to_nonradiative_capture_eV": 0.81, "emission_peak_if_radiative_eV": 0.67, "emission_width_at_300_K_eV": 0.21}}, "ground_state": {"method": "r²SCAN+rVV10", "program": "our DFT code", "energy_above_hull_meV_per_atom": 30, "magnetic_order": "none"}, "repeats": [{"of": "the study of a defect", "report": ["With r²SCAN+rVV10, our DFT code recomputed the charge states that are stable or nearly so, on VASP's structures, with its own PAW files and elemental energies. The conditions of growth, the permittivity and HSE06's shift of the band edges weren't recomputed. Our DFT code's orbitals weren't examined, so VASP's runs decide which states count, and which of them move with a band edge. VASP's values are in brackets. Counting from the valence-band top, it has (+2/+1) at 0.37 eV (0.37 eV); (+1/0) at 0.82 eV (0.81 eV). The defect's formation energy in mid-gap is 2.45 eV (2.45 eV), and its emission peaks at 0.67 eV (0.67 eV). The band is 0.22 eV wide (0.21 eV) at 300 K, but that keeps the phonons' energy from VASP's forces. The light is that of the transition that was picked from VASP's levels, and its relaxation is 0.15 eV (0.14 eV).", "VASP finds no acceptor level, and the states that our DFT code repeated give none."], "run_times": {"this_calculation": ["Our DFT code, r²SCAN+rVV10 single point, 5 runs (48 atoms, 1 k-point): from 19 s to 36 s (spin-polarised, charged cell) on 4 vCPUs (AMD EPYC), summing to 2.1 min.", "pydefect, finite-size charge corrections, 3 runs: 2 s each on 4 vCPUs (Intel Xeon), summing to 6 s.", "Our DFT code, r²SCAN+rVV10 single point with band energies, 2 runs (8 atoms, 5×5×5 k-mesh): 7 s (bands at 4 k-points) and 10 s (bands at 26 k-points) on 4 vCPUs (AMD EPYC).", "Together these used 10 vCPU-minutes."]}}], "notes_on_the_results": {"notes": ["Aligned by the mean electrostatic potential, HSE06's valence-band top lies 0.23 eV below r²SCAN+rVV10's, and its conduction-band bottom 0.08 eV above r²SCAN+rVV10's, whose gap is 1.05 eV with the supercell's settings. These values leave out spin–orbit coupling, which narrows the ground state's gap by 0.14 eV. Unless it is said below, a deep level stays put while those edges move, so its depth changes by that edge's shift.", "At a charge of +2, it has 3 As at 2.50 Å and 1 Sb at 2.63 Å, where Al had 3 As at 2.48 Å and 1 Sb at 2.60 Å. At a charge of +1, with one unpaired electron and 73% of the atoms' spin on four As, it has 3 As at 2.57 Å and 1 Sb at 2.65 Å, where Al had 3 As at 2.48 Å and 1 Sb at 2.60 Å. At a charge of 0, it has 3 As at 2.61 to 2.64 Å and 1 Sb at 2.66 Å, where Al had 3 As at 2.48 Å and 1 Sb at 2.60 Å.", "These energies put the crystal 30 meV per atom above its competing phases of other formulas, so it is taken as level with them, which narrows the chemical potentials' range or fixes them.", "At a charge of 0 the defect can capture a hole from the valence-band top, which frees 0.81 eV. The atoms then move, by 2.3 amu^½ Å in mass-weighted distance, and give 0.14 eV to phonons, so the emission peaks at 0.67 eV. Of that relaxation, 0.03 eV is the correction for the cell's size, mostly for the ions' polarisation beyond it. The motion and its forces are only those within the cell. By the forces that set off that motion, the phonons' mean energy is 31 meV, and so the Huang–Rhys factor is 4.5. That makes the band 0.15 eV wide at half its height in the cold, and 0.21 eV at 300 K. The two states' parabolas cross 0.81 eV up, which is the classical barrier to capture without light. Any error in HSE06's gap passes into these energies. Stiff modes rule the phonons' mean energy, so the Huang–Rhys factor is a lower bound. In our tests in GaN, this method's emission peaks were 0.15 to 0.9 eV too low.", "With the Fermi level at the valence-band top, the formation energy is 6.33 eV at a charge of −2. By these runs that charge is never stable, and in a larger cell the defect may not keep it."]}, "run_times": {"this_property": ["Our DFT code, r²SCAN single point, 2 runs (8 atoms): 7 s (54 k-points) and 8 s (256 k-points) on 4 vCPUs (AMD EPYC).", "Our DFT code, r²SCAN single point with band energies, 3 runs (8 atoms): from 5 s (54 k-points, bands at 2 k-points) to 8 s (54 k-points, bands at 19 k-points) on 4 vCPUs (AMD EPYC), summing to 19 s.", "Our DFT code, HSE06 single point with band energies (8 atoms, 5×5×5 k-mesh, bands at 1 k-point): 29 s on 16 vCPUs (AMD EPYC).", "Our DFT code, r²SCAN DFPT Γ-point phonons, permittivity and Born charges with their ground state (8 atoms, 108 k-points, 500-point k-mesh for the density and further k-points of its own for the field's response): 20 s on 16 vCPUs (AMD EPYC).", "pydefect, finite-size charge corrections, 18 runs: 2 to 3 s each on 4 vCPUs (Intel Xeon), summing to 37 s.", "Its runs, timed or not, include those on the perfect crystal, and any on an element, but not those behind its hull of competing phases."]}}